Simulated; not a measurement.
{"formula": "TlV3O6(SeO3)2", "space_group": "P6_3", "property": "piezoelectric response", "method": {"name": "r²SCAN, from the Berry phases and stresses of strained cells, the Born charges and the vibrations at Γ, at 0 K", "program": "dft", "known_error": "In our tests of r²SCAN on three crystals like wurtzite, d₃₃ was 2 to 20% from the measured one, and a soft crystal's coefficients, or those whose electrons' and atoms' parts largely cancel, can be much further off."}, "notes": ["The coefficients are the independent ones of one domain, in Voigt's notation, with x along a and y in the plane of a and b. e is for a held strain, and d for a free crystal. Both change sign in the inverted crystal.", "The values leave out spin–orbit coupling.", "The remaining notes are on the crystal's structure and ground state.", "In our tests on thirteen oxides of pentavalent V, the gap in r²SCAN was from 13% narrower than the measured one to 30% wider, and more often wider."], "caution": "Some of these results are doubtful; see the notes after them.", "values": {"largest_longitudinal_e_C_per_m2": 0.24, "largest_longitudinal_d_pC_per_N": 6.7, "largest_shear_d_pC_per_N": 5.0, "size_of_hydrostatic_d_pC_per_N": 7.9, "largest_longitudinal_g_mV_m_per_N": 84.2, "largest_thickness_coupling_k2_percent": null, "largest_shear_thickness_coupling_k2_percent": 0.6, "largest_clamped_film_e31f_C_per_m2": 0.11, "largest_harvesting_figure_GPa": 0.11, "e_C_per_m2": {"e14": 0.08, "e15": -0.05, "e31": -0.16, "e33": -0.24}, "d_pC_per_N": {"d14": 4.9, "d15": -3.0, "d31": -0.6, "d33": -6.7}, "elastic_constants_GPa": {"C11": 97.7, "C12": 45.8, "C13": 12.1, "C33": 33.1, "C44": 16.3}}, "structure": {"cell": {"a": 7.096, "c": 11.607}, "sites": [["Tl", "2b", "1/3", "2/3", -0.0379], ["V", "6c", 0.1233, 0.334, 0.3203], ["Se", "2a", 0, 0, 0.1013], ["Se", "2b", "1/3", "2/3", 0.5438], ["O", "6c", 0.0801, 0.5383, 0.2956], ["O", "6c", 0.1174, 0.8662, 0.1653], ["O", "6c", 0.1224, 0.8699, 0.8529], ["O", "6c", 0.1983, 0.7825, 0.4813]], "relaxed_in": "r²SCAN", "starting_structure": "a measured one from the Crystallography Open Database"}, "ground_state": {"method": "r²SCAN", "program": "dft", "energy_above_hull_meV_per_atom": 0, "magnetic_order": "none"}, "notes_on_the_results": {"notes": ["The longitudinal e is largest in size along c, at −0.24 C/m². Of that, +0.07 comes from the electrons with the atoms held, and −0.31 from the atoms' shifts, to which the vibration at 32 cm⁻¹ (71% Tl and 11% O, by kinetic energy) gives −0.38.", "The coupling k² of a plate's longitudinal thickness vibration is too unsure to count as a result, since a strain or a vibration is so soft that a small error in its stiffness would change it by more than a quarter. A shear thickness vibration's k² is up to 0.6%, with the normal along any direction 37° from c. Its motion is along (x, y, z) = (−0.44, −0.35, 0.83) if the normal lies between x and z, with an e of 0.11 C/m² in size and a stiffness at zero field of 19.8 GPa. The static permittivity along that normal is 11.8.", "In a film that its substrate holds in the plane, the transverse coefficient e₃₁,f, which is the charge on its faces for a stretch in the plane, is up to 0.11 C/m² in size, with the film's normal along any direction 54° from c. With that normal, e₃₁,f is −0.11 C/m² for a stretch along (x, y, z) = (0.45, 0.65, −0.61) if the normal lies between x and z, against +0.01 for one across that. Of the −0.11, −0.05 comes from the electrons with the atoms held, and −0.06 from the atoms' shifts, to which the vibration at 32 cm⁻¹ (71% Tl and 11% O, by kinetic energy) gives −0.16. The harvesting figure e₃₁,f²/ε is up to 0.11 GPa, with the normal along any direction 41° from c, where the film's relative permittivity is 12.6.", "In size, the largest longitudinal d is 6.7 pC/N, along c. The largest voltage coefficient g of a plate with electrodes on its faces, which is d over the free crystal's permittivity, both along its normal, is 84.2 mV m/N, along c. The largest shear coefficient of any cut is 5.0 pC/N in size, with the field along any direction 45° from c, and the shear in a plane that contains the field. The hydrostatic coefficient, which is the polarisation that an equal pressure on all sides gives, is 7.9 pC/N in size. For a field along the polar axis, in whichever sense gives the larger result, the least of the three principal strain coefficients is 0.6 pC/N. That is no further from zero than its error of 0.8 pC/N, so its sign isn't settled.", "Those oversensitive figures came out as follows: the longitudinal k² 2.1%.", "The remaining notes are on the crystal's structure and ground state.", "The crystal's relaxation moved far from the starting structure."]}, "run_times": {"this_property": ["r²SCAN DFPT Γ-point phonons, permittivity and Born charges with their ground state (36 atoms, 48 k-points, further k-points of its own for the field's response): 2.6 min on 16 vCPUs (AMD EPYC).", "r²SCAN single point with Berry-phase polarisation, 3 runs (36 atoms, 48 k-points): 17 s each on 4 vCPUs (AMD EPYC), summing to 51 s.", "r²SCAN single point with Berry-phase polarisation, 2 runs (36 atoms, 48 k-points): 18 to 21 s each on 16 vCPUs (AMD EPYC).", "Together these used 56 vCPU-minutes."]}}